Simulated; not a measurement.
{"formula": "YScIr2Ge4", "space_group": "Immm", "property": "relaxed structure and formation energy", "method": {"name": "r²SCAN", "program": "dft", "known_error": "On alloys and other crystals with few anions or none in our tests, it missed measured formation enthalpies by 0.05 eV per atom and volumes by 1.5% on average. Its competing phases and elements may have used any of our builds. Put on one zero, their energies agreed within 0.13 meV per atom in nine of ten, but about one magnetic run in fifty ended in another state."}, "notes": ["A learned potential took the relaxation's first steps, and DFT finished it. No distortion of lower symmetry was looked for, except any that an order of spins or orbitals brings, so the crystal may be unstable against one.", "The values with spin–orbit coupling rest on a further run, with no atom moved. All the others leave it out.", "The hull is built from a list of measured and predicted phases of these elements, in the same method. Most of those were relaxed by a learned potential and then loosely by DFT, which in a few left the potential's cell as it was.", "In our tests the cohesive energies of 22 transition metals missed by 0.4 eV per atom on average, and a compound carries its elements' errors in proportion.", "The states at the Fermi level are averaged over about 0.1 eV.", "A label such as Ge1 counts that element's sites, in the structure's order.", "The formation energy is relative to hcp Y (ferromagnetic in r²SCAN, unlike the real metal; the moments lower that metal by about 40 meV per Y atom), hcp Sc (ferromagnetic in r²SCAN, unlike the real metal; the moments lower that metal by about 40 meV per Sc atom), fcc Ir and diamond Ge.", "Our list of phases has no other structure of this formula, so none was compared."], "values": {"formation_energy_eV_per_atom": -0.833, "energy_above_hull_meV_per_atom": 0, "cohesive_energy_eV_per_atom": 5.57, "band_gap_eV": 0.0, "states_at_fermi_level_per_eV_per_atom": 0.31, "unenhanced_sommerfeld_coefficient_mJ_per_K2_per_mol_of_atoms": 0.73, "density_g_per_cm3": 9.2, "volume_Å3_per_atom": 18.25, "magnetic_order": "none", "formation_energy_with_spin_orbit_eV_per_atom": -0.827, "band_gap_with_spin_orbit_eV": 0.0, "states_at_fermi_level_with_spin_orbit_per_eV_per_atom": 0.33, "dimensions_of_bonding": 3, "is_polar": false, "nearest_neighbours_Å": {"Ir–Ge": 2.44, "Sc–Ge": 2.86, "Y–Ir": 3.14}, "neighbours": {"Y": "4 Ir at 3.14 Å and 10 Ge (4 at 3.21, 4 at 3.32 and 2 at 3.42 Å)", "Sc": "8 Ge (4 at 2.86, 2 at 2.92 and 2 at 3.04 Å) and 6 Ir (4 at 3.17 and 2 at 3.23 Å)", "Ir": "5 Ge (3 at 2.44, 1 at 2.45 and 1 at 2.55 Å), 2 Y at 3.14 Å and 3 Sc (2 at 3.17 and 1 at 3.23 Å)", "Ge1": "2 Ir at 2.44 Å, 1 Ge at 2.47 Å and 4 Y at 3.32 Å [4 more Ge at 3.21 Å]", "Ge2": "2 Ir at 2.45 Å, 1 Ge at 2.50 Å, 2 Sc at 2.92 Å and 4 Y at 3.21 Å", "Ge3": "3 Ir (2 at 2.44 and 1 at 2.55 Å), 1 Ge at 2.64 Å, 3 Sc (2 at 2.86 and 1 at 3.04 Å) and 1 Y at 3.42 Å [4 more Ge at 3.07 to 3.21 Å]"}, "shortest_distances_of_other_pairs_Å": {"Y–Sc": 3.91, "Ir–Ir": 3.93}, "lowest_mixture_of_other_formulas": [{"formula": "YIrGe2", "space_group": "Immm", "share_of_atoms": 0.5, "formation_energy_eV_per_atom": -0.875, "structure_is_from": "the Materials Project"}, {"formula": "ScIrGe", "space_group": "Pnma", "share_of_atoms": 0.375, "formation_energy_eV_per_atom": -1.035, "structure_is_from": "the Materials Project"}, {"formula": "Ge", "share_of_atoms": 0.125}], "energy_above_that_mixture_meV_per_atom": -7}, "structure": {"cell": {"a": 4.17, "b": 8.716, "c": 16.069}, "sites": [["Y", "4g", 0, 0.2402, 0], ["Sc", "4i", 0, 0, 0.2053], ["Ir", "8l", 0, 0.2492, 0.3538], ["Ge", "4i", 0, 0, 0.4231], ["Ge", "4j", 0.5, 0, 0.0778], ["Ge", "8l", 0, 0.3488, 0.2048]], "relaxed_in": "r²SCAN", "before_relaxation": {"source": "a guess, made by putting other elements into another crystal's structure, and relaxing or resizing it with learned potentials", "space_group": "Immm", "cell": {"a": 4.165, "b": 8.696, "c": 16.099}, "sites": [["Y", "4g", 0, 0.2432, 0], ["Sc", "4i", 0, 0, 0.2034], ["Ir", "8l", 0, 0.2496, 0.3536], ["Ge", "4i", 0, 0, 0.4239], ["Ge", "4j", 0.5, 0, 0.0779], ["Ge", "8l", 0, 0.3487, 0.2044]]}}, "notes_on_the_results": {"notes": ["The relaxed crystal is itself among the listed phases, one built by analogy with a form of LaTmIr₂Ge₄.", "No lower state came from starting with parallel spins."]}, "run_times": {"relaxation_and_ground_state": ["The learned potential PET-MAD, first guess at the structure, which DFT may not use (16 atoms): 16 s on 4 vCPUs (AMD EPYC).", "r²SCAN single point, 2 runs (16 atoms): 21 s (135 k-points, light settings) and 23 s (40 k-points, spin-polarised) on 4 vCPUs (AMD EPYC).", "r²SCAN single point, 3 runs (16 atoms): from 12 s (135 k-points, spin-polarised, light settings) to 13 s (288 k-points) on 16 vCPUs (AMD EPYC), summing to 38 s.", "r²SCAN relaxation (16 atoms, 135 k-points, 6 steps): 35 s on 16 vCPUs (Intel Xeon).", "r²SCAN single point with band energies (16 atoms, 160 k-points, bands at 146 k-points): 21 s on 16 vCPUs (AMD EPYC).", "r²SCAN single point with density of states (16 atoms, 80 k-points, 640-point k-mesh for the density of states): 15 s on 16 vCPUs (AMD EPYC).", "r²SCAN+SOC single point with density of states (16 atoms, 80 k-points, 640-point k-mesh for the density of states): 52 s on 16 vCPUs (AMD EPYC).", "Together these used 47 vCPU-minutes."]}}